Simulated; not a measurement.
{"formula": "C8H11FN6O7", "space_group": "Cc", "property": "band gap", "method": {"name": "HSE06, without phonons or spin–orbit coupling, but for the values that name the coupling", "program": "dft", "known_error": ""}, "notes": ["HSE06's band edges were sought on its k-mesh, at points where the ground state's bands lie at or near their edges, and where its own levels pointed to a narrower gap. So a place that symmetry doesn't fix is usually taken from those bands, and is only rough.", "Coordinates of k are in the reciprocal axes of the conventional cell."], "caution": "The crystal's structure or ground state is in some doubt; see the notes after the results.", "structure": {"cell": {"a": 9.589, "b": 27.719, "c": 4.686, "beta": 110.09}, "sites": [["C", "4a", 0, 0.0677, 0], ["C", "4a", 0.037, 0.152, 0.9634], ["C", "4a", 0.1004, 0.0682, 0.2846], ["C", "4a", 0.1232, 0.2845, 0.1992], ["C", "4a", 0.1481, 0.3316, 0.2979], ["C", "4a", 0.173, 0.112, 0.4128], ["C", "4a", 0.2439, 0.3413, 0.6057], ["C", "4a", 0.2868, 0.2539, 0.669], ["H", "4a", 0.0488, 0.2758, -0.0275], ["H", "4a", 0.1706, 0.2111, 0.3069], ["H", "4a", 0.224, 0.4423, 0.662], ["H", "4a", 0.2094, 0.4936, 0.5084], ["H", "4a", 0.3071, 0.0832, 0.82], ["H", "4a", 0.3135, 0.1465, 0.7749], ["H", "4a", 0.3841, 0.306, 0.9891], ["H", "4a", 0.3761, 0.0101, 0.1833], ["H", "4a", 0.3953, 0.3897, 0.1211], ["H", "4a", 0.4396, 0.4644, 0.3944], ["H", "4a", 0.5022, 0.0307, 0.0883], ["O", "4a", 0.1055, 0.4113, 0.1658], ["O", "4a", 0.21, 0.4766, 0.6929], ["O", "4a", 0.2746, 0.3808, 0.7356], ["O", "4a", 0.3495, 0.22, 0.8277], ["O", "4a", 0.3943, 0.0269, 0.0149], ["O", "4a", 0.4877, 0.1431, 0.3388], ["O", "4a", 0.5029, 0.3094, 0.3152], ["N", "4a", 0.0755, 0.369, 0.0887], ["N", "4a", 0.1361, 0.1523, 0.2465], ["N", "4a", 0.1899, 0.2478, 0.3748], ["N", "4a", 0.2709, 0.1137, 0.6922], ["N", "4a", 0.3066, 0.3006, 0.7673], ["N", "4a", 0.4706, 0.3907, 0.3388], ["F", "4a", 0.129, 0.0284, 0.4582]], "relaxed_in": "r²SCAN+rVV10", "starting_structure": "a measured one from the Crystallography Open Database"}, "values": {"band_gap_eV": 3.54, "gap_type": "indirect, but nearly direct", "valence_top_at": "zone-boundary point k = (0, 1, 0.5)", "conduction_bottom_at": "near k = (0.06, 0.83, 0.22)", "least_direct_gap_eV": 3.56, "least_direct_gap_at": "zone-boundary point k = (0.5, 0.5, −0.5)", "band_gap_with_spin_orbit_eV": 3.54}, "ground_state": {"method": "r²SCAN+rVV10", "program": "dft", "energy_above_hull_meV_per_atom": 228, "band_gap_eV": 2.58, "magnetic_order": "none"}, "notes_on_the_results": {"notes": ["Spin–orbit coupling doesn't change the gap in r²SCAN on this structure, and so is taken not to change HSE06's.", "The remaining notes are on the crystal's structure and ground state.", "Its volume ends 8% smaller and its cell's a ends 6% shorter than in the measured structure from which it began. The calculation leaves out thermal and zero-point expansion."]}, "run_times": {"this_property": ["HSE06 single point with band energies (66 atoms, 20 k-points, bands at 5 k-points): 39 s on 32 vCPUs (AMD EPYC).", "r²SCAN single point, 2 runs (66 atoms): 12 s (20 k-points) and 29 s (64 k-points) on 16 vCPUs (Intel Xeon).", "r²SCAN single point with band energies, 2 runs (66 atoms, 20 k-points): 54 s (bands at 53 k-points) and 63 s (bands at 58 k-points) on 16 vCPUs (Intel Xeon).", "r²SCAN+SOC single point with band energies (66 atoms, 20 k-points, with a search for the band edges over many further k-points): 2.7 min on 16 vCPUs (Intel Xeon).", "Together these used 1.8 vCPU-hours.", "Of these, the runs added for a study of the band edges with spin–orbit coupling (methods run: r²SCAN, r²SCAN+SOC) used 86 vCPU-minutes.", "A calculation may also rest on runs that weren't added for it."]}}